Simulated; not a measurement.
{"formula": "In2BP3O12", "space_group": "P6_3/m", "property": "relaxed structure and ground state", "method": {"name": "PBE+D3", "program": "dft", "in_general": "The crystal is relaxed with density functional theory in a plane-wave PAW code, using PBE+D3, with spin. That is PBE, a GGA functional, with the D3(BJ) correction for dispersion forces. DFT starts from a learned potential's guess (PET-MAD or PET-OMat) where that lies near the starting structure, and from the starting structure too where the guess goes far. A few collinear magnetic orders are tried wherever a moment survives, and the relaxation keeps the starting symmetry unless such an order lowers it. All this is at 0 K, for perfectly ordered crystals, without zero-point energy, spin–orbit coupling or a Hubbard U."}, "values": {"volume_Å3_per_atom": 12.77, "density_g_per_cm3": 3.79, "formation_energy_eV_per_atom": -2.117, "band_gap_eV": 4.0, "least_direct_gap_eV": 4.0, "magnetic_order": "none"}, "structure": {"cell": {"a": 8.226, "c": 7.845}, "sites": [["In", "4f", "1/3", "2/3", 0.0439], ["B", "2a", 0, 0, 0.25], ["P", "6h", 0.35, 0.0425, 0.25], ["O", "6h", 0.0643, 0.189, 0.25], ["O", "6h", 0.1221, 0.5147, 0.25], ["O", "12i", 0.1552, 0.7387, 0.5858]], "relaxed_in": "PBE+D3", "starting_structure": "a measured one from the Crystallography Open Database", "before_relaxation": {"space_group": "P6_3/m", "cell": {"a": 8.17, "c": 7.737}, "sites": [["In", "4f", "1/3", "2/3", 0.0442], ["B", "2a", 0, 0, 0.25], ["P", "6h", 0.3506, 0.0417, 0.25], ["O", "6h", 0.0611, 0.188, 0.25], ["O", "6h", 0.1251, 0.5137, 0.25], ["O", "12i", 0.1539, 0.7338, 0.5866]]}}, "measured": ["Measured at an unlisted temperature: a = 8.170 Å and c = 7.737 Å (Zhang et al., Journal of Solid State Chemistry, 2010; COD 1563587). The relaxed volume is 2.8% larger. In the measured cell, the relaxed fractional coordinates put every atom within 0.04 Å of its measured place."], "notes_on_the_results": {"notes": ["Relaxed In₂BP₃O₁₂: space group P6_3/m, 36 atoms in the primitive cell, 12.77 Å³ per atom, 3.79 g/cm³", "Neighbours: In has 6 O (3 at 2.10 and 3 at 2.24 Å) [InO₆ octahedron, angles 74 to 98°]. B has 3 O at 1.37 Å. P has 4 O (2 at 1.52, 1 at 1.56 and 1 at 1.61 Å). O1 has 1 B at 1.37 Å and 1 P at 1.61 Å (B–O–P 132°). O2 has 1 P at 1.56 Å and 2 In at 2.24 Å. O3 has 1 P at 1.52 Å and 1 In at 2.10 Å (P–O–In 140°). The shortest In–In distance is 3.23 Å.", "Formation energy: −2.117 eV per atom, from fcc In (space group Fm-3m, not its usual form), α-rhombohedral B (space group R-3m), black P (space group Cmce; measured enthalpies usually start from red P or else from white P, which lies higher) and O₂ molecules.", "Magnetism: no moments survive from a start with parallel spins.", "Band gap (PBE+D3): 4.00 eV, direct, at Γ."]}, "run_times": {"this_calculation": ["The learned potential PET-MAD, first guess at the structure, which DFT may not use (36 atoms): 11 s on 4 vCPUs (AMD EPYC).", "PBE+D3 single point, 2 runs (36 atoms): 10 s (5×5×5 k-mesh) and 12 s (3×3×3 k-mesh, spin-polarised) on 4 vCPUs (AMD EPYC).", "PBE+D3 relaxation (36 atoms, 3×3×3 k-mesh, 7 steps): 12 s on 16 vCPUs (AMD EPYC).", "PBE+D3 single point with band energies (36 atoms, 3×3×3 k-mesh, bands at 48 k-points): 11 s on 16 vCPUs (AMD EPYC).", "PBE+D3 single point with band energies (36 atoms, 3×3×3 k-mesh, bands at 3 k-points): 6 s on 4 vCPUs (AMD EPYC).", "s-dftd3, D3 dispersion energies at several volumes (36 atoms): 1 s on 4 vCPUs (AMD EPYC).", "Together these used 8.8 vCPU-minutes."]}}